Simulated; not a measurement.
{"formula": "Au3In3Sb", "space_group": "R-3", "property": "Bader charges", "method": {"name": "r²SCAN, with Bader's analysis of the density", "program": "our DFT code", "known_error": "In our tests on over 100 crystals, our DFT code's and VASP's mean charges of an element differed by 0.01 e in the median, and by about 0.3 e at most, in perchlorates, where our DFT code's match a calculation with all the electrons."}, "notes": ["A Bader charge is not an oxidation state: in a salt it's usually smaller, and in an alloy it also counts how the atoms share the space.", "Our own script averages the atoms' charges, and gives any maximum of the density on a bond between two like atoms of a non-metal or metalloid to those atoms.", "Electrons between the atoms, as in an electride, count as an atom's unless the density has a maximum there.", "The values leave out spin–orbit coupling."], "values": {"mean_charges_e": {"Au": -0.81, "In": 0.71, "Sb": 0.3}, "mean_basin_volumes_Å3": {"Au": 26.6, "In": 22.4, "Sb": 25.3}}, "structure": {"cell": {"a": 8.364, "c": 17.059}, "sites": [["Au", "18f", 0.0128, 0.3662, 0.4279], ["In", "18f", 0.0124, 0.2896, 0.5989], ["Sb", "6c", 0, 0, 0.1667]], "relaxed_in": "r²SCAN", "starting_structure": "a calculated one from the Alexandria database"}, "ground_state": {"method": "r²SCAN", "program": "our DFT code", "energy_above_hull_meV_per_atom": 131, "magnetic_order": "none"}, "run_times": {"this_property": ["Our DFT code, r²SCAN single point with Bader charges (14 atoms, 324 k-points): 35 s on 16 vCPUs (Intel Xeon)."]}}